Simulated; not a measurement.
{"formula": "Ca2Al2O5", "space_group": "Ima2", "property": "vacancy", "of": {"defect": "Al vacancy", "site": ["Al", "4b", 0.25, 0.5744, 0.0427], "charge": 0}, "method": {"name": "r²SCAN supercell, relaxed in a fixed cell", "program": "dft", "known_error": "In 25 pure metals the vacancy's energy was 0.3 eV from the measured one on average and up to 1.1 eV off, and five vacancies other than O's in compounds with a gap were 0.2 to 1.1 eV too low; no alloy or metallic compound was checked, and of magnetic compounds only two oxides, whose O vacancies were 0.3 and 0.9 eV too high."}, "notes": ["It is in a supercell of 90 atoms that repeats every 11.0 Å.", "In the compound the chemical potential of Al is at most its element's, and wherever it is lower, the vacancy costs less by as much.", "Only the neutral defect was calculated, though in a crystal with a gap a charged one may cost less.", "An element's sites are numbered in the order in which the structure lists them.", "The remaining notes are on the crystal's structure and ground state.", "The measured crystal that matches it was made under high pressure, and may be only metastable at normal pressure.", "The gap in r²SCAN is typically 20 to 30% too narrow, by our tests."], "caution": "Some of these results are doubtful; see the notes after them.", "values": {"formation_energy_with_its_atom_put_in_its_element_eV": 10.59, "the_same_with_no_atom_moved_eV": 13.02, "element_as": "fcc Al (space group Fm-3m)", "change_of_net_moment_muB": 1.0}, "structure": {"cell": {"a": 14.374, "b": 5.404, "c": 5.228}, "sites": [["Ca", "8c", 0.1074, 0.0245, 0], ["Al", "4a", 0, 0, 0.4936], ["Al", "4b", 0.25, 0.5744, 0.0427], ["O", "4b", 0.25, 0.6365, 0.3791], ["O", "8c", 0.0104, 0.7477, 0.2447], ["O", "8c", 0.1412, 0.0562, 0.4792]], "relaxed_in": "r²SCAN", "starting_structure": "a measured one from the Crystallography Open Database"}, "ground_state": {"method": "r²SCAN", "program": "dft", "energy_above_hull_meV_per_atom": 0, "magnetic_order": "none"}, "notes_on_the_results": {"notes": ["Of the sites that DFT relaxed, the cheapest is Al2.", "Relaxing moves the nearest atoms: 4 O by between 0.27 Å inwards and 0.46 Å outwards. That counts only the distance from the site, and the whole move is up to 1.06 Å. The distances that shorten by 0.4 Å or more, to under 3.6 Å, are 1 O–O from 3.13 to 1.33 Å, 2 Ca–O from 4.27 to 3.38 Å, 2 Ca–O from 4.40 to 3.42 Å, 1 Al–O from 3.49 to 2.99 Å, 2 Al–O from 3.94 to 3.15 Å, 2 O–O from 3.54 to 2.94 Å and 4 more, which may include new bonds.", "The crystal's gap in r²SCAN is 4.34 eV, and the vacancy leaves 1.0 electrons in it, about 0.3 eV above the valence band, and 1.0 empty states in it, about 1.5 eV above the valence band.", "Many real oxides, nitrides and halides trap a hole on one or two anions beside a cation's vacancy, and a functional without exact exchange tends to spread it. So such a vacancy's empty levels may lie much deeper in the gap, and nothing here shows that it is a shallow acceptor.", "A learned potential (PET-OMat) gave DFT its first guesses. It also pushed the atoms around this vacancy to look for other minima, and the lowest that it reached in that way led DFT to a higher form. Eight further starting structures for DFT had a new bond between two of the vacancy's anions. One of those gave the lowest form. Also relaxed: Al2 from a pushed guess, 0.04 eV higher (its largest move is O's 1.13 Å and its shortest new contact is O–O at 1.33 Å); Al1 from its first guess, 0.82 eV higher (its largest move is O's 0.43 Å); Al1 from a pushed guess, 1.07 eV higher (its largest move is O's 0.59 Å and its shortest new contact is O–O at 1.52 Å); Al2 from its first guess, 1.10 eV higher; Al2 from a starting structure with bonded anions, 1.10 eV higher; Al1 from a starting structure with bonded anions, 1.46 eV higher; Al2 from a starting structure with bonded anions, 1.63 eV higher; Al1 from a starting structure with bonded anions, 1.77 eV higher; Al2 from a starting structure with bonded anions, 2.98 eV higher."]}, "run_times": {"this_property": ["The learned potential PET-OMat, relaxations of a supercell with a vacancy (89 atoms, 2 defect positions): 66 s on 16 vCPUs (Intel Xeon).", "r²SCAN relaxation in a fixed cell, 29 runs (8 k-points): from 35 s (90 atoms, 5 steps) to 2.2 min (89 atoms, spin-polarised, 10 steps) on 16 vCPUs (AMD EPYC), summing to 34 min.", "r²SCAN single point, 35 runs (89 atoms, spin-polarised): from 35 s (8 k-points) to 71 s (16 k-points) on 16 vCPUs (AMD EPYC), summing to 28 min.", "r²SCAN single point, 2 runs (18 atoms): 7 s (40 k-points) and 13 s (80 k-points) on 4 vCPUs.", "Together these used 17 vCPU-hours.", "Its runs, timed or not, include those on the perfect crystal, but not any shared ones behind its element's energy."]}}